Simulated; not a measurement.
{"series": "Ions by the loss of X from B(OiPr)X2, in the gas", "what_changes": "the ligand X", "about": "These values are gathered from the members' own records, and the series may have further members that aren't given here. A pair of members is compared in the methods that have both. The methods disagree on it if two put it in opposite orders, each by more than any stated margin, and it's otherwise too close to tell if one is within that margin. Signs are counted likewise. A percentage is null where the mean size is within the margin. Agreement between methods doesn't show that they're right.", "quantities": [{"quantity": "the threshold at 0 K of dissociative attachment, with the electron on what is lost, in eV", "methods_and_checks": ["A threshold is the least energy that an electron has to bring for the parts at rest, with no barrier or resonance calculated, and a negative one means that the step gives out energy. Single points in PySCF, in a triple-zeta basis with diffuse functions (quadruple zeta for CCSD(T)), on ωB97X-D3(BJ) structures, with a shared spin–orbit shift and, unless the value is vertical, zero-point energy. A member may never have been made. Each ion has the lowest form that any start reached. Other isomers weren't searched for, and may lie lower. Thresholds of attachment aren't checked against measurements."], "members": [{"member": "e⁻ + BH2(OiPr) → BH(OiPr) + H⁻ (X = H)", "ωB97M-V": 3.7, "PBE0-D3(BJ)": 3.66, "r²SCAN-D4": 3.53, "B2GP-PLYP-D3(BJ)": 3.84, "CCSD(T)": 3.7}, {"member": "e⁻ + BMe2(OiPr) → BMe(OiPr) + CH3⁻ (X = Me)", "ωB97M-V": 4.37, "PBE0-D3(BJ)": 4.29, "r²SCAN-D4": 4.13, "B2GP-PLYP-D3(BJ)": 4.3, "CCSD(T)": 4.28}, {"member": "e⁻ + BCl2(OiPr) → BCl(OiPr) + Cl⁻ (X = Cl)", "ωB97M-V": 1.65, "PBE0-D3(BJ)": 1.55, "r²SCAN-D4": 1.44, "B2GP-PLYP-D3(BJ)": 1.56, "CCSD(T)": 1.6}], "agreement": {"margin": 0.05, "all methods": {"on_each_member's_sign": {"agree": 3, "disagree": 0}, "on_each_pair's_order": {"agree": 3, "disagree": 0}}, "PBE0-D3(BJ) against ωB97M-V": {"on_each_member's_sign": {"agree": 3, "disagree": 0}, "on_each_pair's_order": {"agree": 3, "disagree": 0}, "mean_difference": -0.0733, "mean_absolute_difference_as_percent_of_the_mean_size": 2.3, "mean_absolute_difference_in_changes_between_members_as_percent_of_their_mean_size": 2.2}, "r²SCAN-D4 against ωB97M-V": {"on_each_member's_sign": {"agree": 3, "disagree": 0}, "on_each_pair's_order": {"agree": 3, "disagree": 0}, "mean_difference": -0.207, "mean_absolute_difference_as_percent_of_the_mean_size": 6.4, "mean_absolute_difference_in_changes_between_members_as_percent_of_their_mean_size": 2.6}, "B2GP-PLYP-D3(BJ) against ωB97M-V": {"on_each_member's_sign": {"agree": 3, "disagree": 0}, "on_each_pair's_order": {"agree": 3, "disagree": 0}, "mean_difference": -0.00667, "mean_absolute_difference_as_percent_of_the_mean_size": 3.1, "mean_absolute_difference_in_changes_between_members_as_percent_of_their_mean_size": 8.5}, "CCSD(T) against ωB97M-V": {"on_each_member's_sign": {"agree": 3, "disagree": 0}, "on_each_pair's_order": {"agree": 3, "disagree": 0}, "mean_difference": -0.0467, "mean_absolute_difference_as_percent_of_the_mean_size": 1.4, "mean_absolute_difference_in_changes_between_members_as_percent_of_their_mean_size": 3.3}}}, {"quantity": "the threshold at 0 K of dissociative ionisation, in eV", "methods_and_checks": ["A threshold is the least energy that an electron has to bring for the parts at rest, with no barrier or resonance calculated, and a negative one means that the step gives out energy. Single points in PySCF, in a triple-zeta basis with diffuse functions (quadruple zeta for CCSD(T)), on ωB97X-D3(BJ) structures, with a shared spin–orbit shift and, unless the value is vertical, zero-point energy. A member may never have been made. Each ion has the lowest form that any start reached. Other isomers weren't searched for, and may lie lower. The check that follows covers only the members that are marked as within it. On 16 measured thresholds of dissociative ionisation (of halomethanes, three hydrides and three carbonyls), ωB97M-V is off by a mean of 0.25 eV (2.1%), which passes the limit of 3% that was set beforehand, as do its trends."], "members": [{"member": "e⁻ + BH2(OiPr) → BH(OiPr)⁺ + H + 2 e⁻ (X = H)", "ωB97M-V": 10.32, "PBE0-D3(BJ)": 10.35, "r²SCAN-D4": 10.36, "B2GP-PLYP-D3(BJ)": 10.26, "CCSD(T)": 10.41}, {"member": "e⁻ + BMe2(OiPr) → BMe(OiPr)⁺ + CH3 + 2 e⁻ (X = Me)", "ωB97M-V": 9.72, "PBE0-D3(BJ)": 9.73, "r²SCAN-D4": 9.57, "B2GP-PLYP-D3(BJ)": 9.62, "CCSD(T)": 9.8}, {"member": "e⁻ + BCl2(OiPr) → BCl(OiPr)⁺ + Cl + 2 e⁻ (X = Cl)", "ωB97M-V": 11.37, "PBE0-D3(BJ)": 11.42, "r²SCAN-D4": 11.41, "B2GP-PLYP-D3(BJ)": 11.27, "CCSD(T)": 11.42}], "agreement": {"margin": 0.05, "all methods": {"on_each_member's_sign": {"agree": 3, "disagree": 0}, "on_each_pair's_order": {"agree": 3, "disagree": 0}}, "PBE0-D3(BJ) against ωB97M-V": {"on_each_member's_sign": {"agree": 3, "disagree": 0}, "on_each_pair's_order": {"agree": 3, "disagree": 0}, "mean_difference": 0.03, "mean_absolute_difference_as_percent_of_the_mean_size": 0.3, "mean_absolute_difference_in_changes_between_members_as_percent_of_their_mean_size": 2.4}, "r²SCAN-D4 against ωB97M-V": {"on_each_member's_sign": {"agree": 3, "disagree": 0}, "on_each_pair's_order": {"agree": 3, "disagree": 0}, "mean_difference": -0.0233, "mean_absolute_difference_as_percent_of_the_mean_size": 0.7, "mean_absolute_difference_in_changes_between_members_as_percent_of_their_mean_size": 11.5}, "B2GP-PLYP-D3(BJ) against ωB97M-V": {"on_each_member's_sign": {"agree": 3, "disagree": 0}, "on_each_pair's_order": {"agree": 3, "disagree": 0}, "mean_difference": -0.0867, "mean_absolute_difference_as_percent_of_the_mean_size": 0.8, "mean_absolute_difference_in_changes_between_members_as_percent_of_their_mean_size": 2.4}, "CCSD(T) against ωB97M-V": {"on_each_member's_sign": {"agree": 3, "disagree": 0}, "on_each_pair's_order": {"agree": 3, "disagree": 0}, "mean_difference": 0.0733, "mean_absolute_difference_as_percent_of_the_mean_size": 0.7, "mean_absolute_difference_in_changes_between_members_as_percent_of_their_mean_size": 2.4}}}, {"quantity": "the threshold at 0 K of dissociative attachment, with the electron on what remains, in eV", "methods_and_checks": ["A threshold is the least energy that an electron has to bring for the parts at rest, with no barrier or resonance calculated, and a negative one means that the step gives out energy. Single points in PySCF, in a triple-zeta basis with diffuse functions (quadruple zeta for CCSD(T)), on ωB97X-D3(BJ) structures, with a shared spin–orbit shift and, unless the value is vertical, zero-point energy. A member may never have been made. Each ion has the lowest form that any start reached. Other isomers weren't searched for, and may lie lower. Thresholds of attachment aren't checked against measurements."], "members": [{"member": "e⁻ + BH2(OiPr) → BH(OiPr)⁻ + H (X = H)", "ωB97M-V": 4.3, "PBE0-D3(BJ)": 4.26, "r²SCAN-D4": 4.25, "B2GP-PLYP-D3(BJ)": 4.37, "CCSD(T)": 4.26}, {"member": "e⁻ + BMe2(OiPr) → BMe(OiPr)⁻ + CH3 (X = Me)", "ωB97M-V": 4.22, "PBE0-D3(BJ)": 4.21, "r²SCAN-D4": 4.02, "B2GP-PLYP-D3(BJ)": 4.19, "CCSD(T)": 4.09}, {"member": "e⁻ + BCl2(OiPr) → BCl(OiPr)⁻ (as loosely held pieces) + Cl (X = Cl)", "note": "BCl(OiPr)⁻ has 1 stretched or broken B–Cl bond (6.10 Å). Without the long bond, its pieces are C3H7BO (Hirshfeld charge -0.22) and Cl (Hirshfeld charge -0.79). So this value isn't comparable with an intact ion's.", "ωB97M-V": 3.92, "PBE0-D3(BJ)": 4.19, "r²SCAN-D4": 4.18, "B2GP-PLYP-D3(BJ)": 3.98, "CCSD(T)": 3.88}], "agreement": {"margin": 0.05, "all methods": {"on_each_member's_sign": {"agree": 3, "disagree": 0}, "on_each_pair's_order": {"agree": 1, "disagree": 1, "too_close_to_tell": 1}}, "PBE0-D3(BJ) against ωB97M-V": {"on_each_member's_sign": {"agree": 3, "disagree": 0}, "on_each_pair's_order": {"agree": 1, "disagree": 0, "too_close_to_tell": 2}, "mean_difference": 0.0733, "mean_absolute_difference_as_percent_of_the_mean_size": 2.6, "mean_absolute_difference_in_changes_between_members_as_percent_of_their_mean_size": 81.6}, "r²SCAN-D4 against ωB97M-V": {"on_each_member's_sign": {"agree": 3, "disagree": 0}, "on_each_pair's_order": {"agree": 2, "disagree": 1}, "mean_difference": 0.00333, "mean_absolute_difference_as_percent_of_the_mean_size": 4.1, "mean_absolute_difference_in_changes_between_members_as_percent_of_their_mean_size": 121.1}, "B2GP-PLYP-D3(BJ) against ωB97M-V": {"on_each_member's_sign": {"agree": 3, "disagree": 0}, "on_each_pair's_order": {"agree": 3, "disagree": 0}, "mean_difference": 0.0333, "mean_absolute_difference_as_percent_of_the_mean_size": 1.3, "mean_absolute_difference_in_changes_between_members_as_percent_of_their_mean_size": 26.3}, "CCSD(T) against ωB97M-V": {"on_each_member's_sign": {"agree": 3, "disagree": 0}, "on_each_pair's_order": {"agree": 3, "disagree": 0}, "mean_difference": -0.07, "mean_absolute_difference_as_percent_of_the_mean_size": 1.7, "mean_absolute_difference_in_changes_between_members_as_percent_of_their_mean_size": 23.7}}}]}